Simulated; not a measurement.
{"formula": "SiC", "crystal": "3C-SiC", "space_group": "F-43m", "property": "how much a point defect lowers the lattice thermal conductivity", "of": {"defect": "Mg between the atoms", "charge": 2, "unpaired_electrons": 0, "masses_amu": {"Mg": 24.3}, "1e20_per_cm3_as_percent_of_the_atoms": 0.1}, "series": ["Defects between the atoms in 3C-SiC, at a charge of +2, as scatterers of heat", "Mg between the atoms in 3C-SiC, at each charge, as a scatterer of heat", "Mg between the atoms in different crystals, at a charge of +2, as a scatterer of heat"], "method": {"programs": "VASP 6.6.1 for the forces, phono3py 4.13 for three-phonon scattering and the Boltzmann equation, FourPhonon 1.3 for four-phonon scattering, and our own scripts for the sum over the three lowest branches, isotope scattering (by Tamura's formula), relaxations, force constants and T-matrix", "steps": ["The defect's spin and starting structure were taken from a separate search of ours in VASP, among several structures. By that search's energies in r²SCAN, set against HSE06's band edges, this is its stable charge for Fermi levels from 0 to 2.06 eV above the valence-band top, in a gap of 2.23 eV.", "It was relaxed in r²SCAN in supercells of 64 and 216 sites, and from r²SCAN's structure in HSE06 and in PBEsol in 64, each at that method's own lattice constants, in a uniform background charge. Since one k-point can distort a defect in the small supercell, r²SCAN relaxed it there with 4 symmetric ones, and the force that one alone then leaves was taken out of the other two methods' relaxations. Its distances and stretching constants are given for the large supercell in r²SCAN, and for the small one in the other two.", "In each of those, force constants were calculated for the guest and its first neighbours, and for any far-moved or spin-bearing atoms and their neighbours, by moves of ±0.02 Å, with symmetry used for equivalent atoms. HSE06 and PBEsol take the change from the small supercell to the large one from r²SCAN. Further out, to about 8 Å, the change in the force constants comes from the defect's strain and the pure crystal's third-order constants.", "Each phonon's rate of scattering is the T-matrix's, which holds to all orders for one defect in an endless crystal (after Mingo and others, 2010). It's averaged over the defect's orientations, multiplied by the concentration, and added to the phonon's other rates. A rate that is given for a frequency is a weighted mean over the phonons within about 12% of it, each scaled to it as the fourth power (or within about 20% and as the square, for the pure crystal's). So near a sharp resonance it can be far from the rate at that very frequency. Mass and bonds interfere, so their separate parts don't add up to the whole. A resonance here is a frequency at which one scattering channel's phase shift rises through an odd multiple of π/2, where that channel scatters as strongly as it can. It may be sharp or very broad, and is counted only if the shift goes on by at least 0.1π before it falls back. The shifts are found with the crystal's spectrum smoothed over about 0.2% of its highest frequency, so a resonance that needs a sharper feature of that spectrum, such as a flat band's edge, isn't counted. In 200 tests on coarser grids of frequencies and wavevectors, 96% gave the same result within 3%. In the others the lowest resonance moved by up to 60%, or was found on only one grid.", "The pure crystal was relaxed in each method, at 0 K and with no thermal expansion. HSE06's was relaxed in r²SCAN with the hybrid's change in the forces and stress added, as found in a supercell of 64 atoms.", "Its harmonic force constants come from moving each atom by ±0.02 Å, in r²SCAN in a supercell of 216 atoms. HSE06's and PBEsol's are those, plus the method's own difference from r²SCAN in 64 atoms. Each supercell has one k-point, away from Γ, and a cutoff of 420 eV. The dipoles' long-range part has VASP's Born charges in PBEsol, and the electronic permittivity in r²SCAN from our DFT code. It's multiplied by 1.02 in HSE06 and 0.92 in PBEsol, as fitted to their distant force constants.", "Its third- and fourth-order constants were fitted to the forces in small, randomly shaken supercells, in r²SCAN and in PBEsol. HSE06 has no fit of its own. It takes r²SCAN's, with the third order multiplied by 1.02, the ratio of the two methods' cubic forces in one shaken supercell.", "The conductivity is the lattice's alone, with three-phonon, four-phonon and natural isotope scattering, and is a mean over directions unless one is named. Relaxation times were summed over a mesh of 29,791 wavevectors, except in the three lowest branches, which our own script summed over 6,000 distinct ones that crowd towards Γ. There the three- and four-phonon rates are interpolated, with the three-phonon ones near Γ calculated on meshes two and four times as fine. For longer waves than were calculated, both are taken to fall as the square of the frequency. What the full solution of the Boltzmann equation adds to the relaxation times' result was taken from a mesh of 9,261 wavevectors, and the tunnelling between branches was added."], "known_error": "This method missed our pass mark against measurements at 300 K. For 11 impurities that give few free carriers, r²SCAN's added thermal resistivity is typically off by a factor of 1.6, either way, where the mark was 1.5. The worst three are off by 2.5 to 3, and the conductivity itself typically by 22%. Of 21 pairs of their samples that differ clearly, 15 are in the right order. A twelfth impurity gave no result. No interstitial is in that check. It's much worse for dopants that give free carriers. For five in Si, 3C-SiC and GaN, the measured added resistivity is typically four times r²SCAN's, and can be far more, probably because the carriers' own scattering is left out. So these values aren't those of a crystal with that many free carriers. The change in the force constants is cut off beyond the nearest atoms, in every method alike. Against r²SCAN's own forces for a frozen sound wave, on ten dopants, that put the bonds' part of the scattering off by about 10% in the middle of the acoustic band, and by a typical factor of 1.5 (2.7 at worst) at the lowest frequencies tested, either way. Against published calculations of 12 defects, r²SCAN's added resistivity is within 40% for nine. For three shallow dopants it's about two to four times smaller than theirs, which we haven't explained."}, "results": {"r²SCAN": {"mean_conductivity_at_300_K_without_free_carriers_W_per_m_K": {"pure": 477, "1e17 per cm³": 476, "1e18 per cm³": 468, "1e19 per cm³": 412, "1e20 per cm³": 254, "1e21 per cm³": 111}, "defects_per_cm3_that_lower_it_by": {"a tenth": 6.6e+18, "half": 1.2e+20}, "with_1e20_defects_per_cm3": {"fall_at_300_K_percent": 47, "added_thermal_resistivity_at_300_K_m_K_per_kW": 1.8, "conductivity_at_300_K_with_part_of_the_scattering_W_per_m_K": {"the change of the bonds alone, as if the guest had no mass": 283}, "other_conductivities_W_per_m_K": {"at 200 K": {"pure": 921, "with_defects": 415}, "at 400 K": {"pure": 317, "with_defects": 188}, "at 600 K": {"pure": 190, "with_defects": 127}, "with boundaries that limit free paths to 20 nm, at 300 K": {"pure": 37.9, "with_defects": 27.0}, "with boundaries that limit free paths to 100 nm, at 300 K": {"pure": 115, "with_defects": 60.2}, "with boundaries that limit free paths to 1000 nm, at 300 K": {"pure": 282, "with_defects": 125}}, "below_which_half_of_the_heat_is_carried_by_relaxation_times_at_300_K": {"frequency_THz": {"pure": 5.7}, "free_path_nm": {"pure": 470}}, "mean_scattering_rates_of_phonons_at_300_K_per_ns": {"2 THz": {"by_the_defects": 0.15, "by_their_bonds_alone": 0.094, "in_the_pure_crystal": 1.9}, "3 THz": {"by_the_defects": 0.86, "by_their_bonds_alone": 0.54, "in_the_pure_crystal": 9.2}, "4 THz": {"by_the_defects": 3.2, "by_their_bonds_alone": 2.0, "in_the_pure_crystal": 8.1}, "6 THz": {"by_the_defects": 25, "by_their_bonds_alone": 12, "in_the_pure_crystal": 25}, "8 THz": {"by_the_defects": 120, "by_their_bonds_alone": 68, "in_the_pure_crystal": 28}, "12 THz": {"by_the_defects": 220, "by_their_bonds_alone": 200, "in_the_pure_crystal": 100}}}, "lowest_resonance": {"frequency_THz": 12}, "the_guest's_neighbours": [{"to": "4 C", "distance_Å": 1.95, "stretching_constant_eV_per_Å2": 12.4}, {"to": "6 Si", "distance_Å": 2.36, "stretching_constant_eV_per_Å2": 9.1}], "principal_stiffnesses_against_moving_that_atom_alone_eV_per_Å2": {"Mg": [30.1, 30.1, 30.1]}}, "HSE06": {"mean_conductivity_at_300_K_without_free_carriers_W_per_m_K": {"pure": 517, "1e17 per cm³": 516, "1e18 per cm³": 507, "1e19 per cm³": 443, "1e20 per cm³": 269, "1e21 per cm³": 116}, "defects_per_cm3_that_lower_it_by": {"a tenth": 6.3e+18, "half": 1.1e+20}, "with_1e20_defects_per_cm3": {"fall_at_300_K_percent": 48, "added_thermal_resistivity_at_300_K_m_K_per_kW": 1.8, "conductivity_at_300_K_with_part_of_the_scattering_W_per_m_K": {"the change of the bonds alone, as if the guest had no mass": 301}, "other_conductivities_W_per_m_K": {"at 200 K": {"pure": 986, "with_defects": 434}, "at 400 K": {"pure": 344, "with_defects": 199}, "at 600 K": {"pure": 207, "with_defects": 136}, "with boundaries that limit free paths to 20 nm, at 300 K": {"pure": 39.1, "with_defects": 28.0}, "with boundaries that limit free paths to 100 nm, at 300 K": {"pure": 121, "with_defects": 62.9}, "with boundaries that limit free paths to 1000 nm, at 300 K": {"pure": 305, "with_defects": 132}}, "below_which_half_of_the_heat_is_carried_by_relaxation_times_at_300_K": {"frequency_THz": {"pure": 5.8}, "free_path_nm": {"pure": 510}}, "mean_scattering_rates_of_phonons_at_300_K_per_ns": {"2 THz": {"by_the_defects": 0.14, "by_their_bonds_alone": 0.089, "in_the_pure_crystal": 1.9}, "3 THz": {"by_the_defects": 0.84, "by_their_bonds_alone": 0.52, "in_the_pure_crystal": 8.5}, "4 THz": {"by_the_defects": 3.2, "by_their_bonds_alone": 1.9, "in_the_pure_crystal": 7.4}, "6 THz": {"by_the_defects": 24, "by_their_bonds_alone": 12, "in_the_pure_crystal": 22}, "8 THz": {"by_the_defects": 120, "by_their_bonds_alone": 67, "in_the_pure_crystal": 28}, "12 THz": {"by_the_defects": 220, "by_their_bonds_alone": 190, "in_the_pure_crystal": 91}}}, "lowest_resonance": "none up to 13 THz, below which over 90% of the pure crystal's heat is carried", "the_guest's_neighbours": [{"to": "4 C", "distance_Å": 1.94, "stretching_constant_eV_per_Å2": 12.6}, {"to": "6 Si", "distance_Å": 2.34, "stretching_constant_eV_per_Å2": 9.5}], "principal_stiffnesses_against_moving_that_atom_alone_eV_per_Å2": {"Mg": [30.3, 30.3, 30.3]}}, "PBEsol": {"mean_conductivity_at_300_K_without_free_carriers_W_per_m_K": {"pure": 463, "1e17 per cm³": 462, "1e18 per cm³": 454, "1e19 per cm³": 398, "1e20 per cm³": 240, "1e21 per cm³": 103}, "defects_per_cm3_that_lower_it_by": {"a tenth": 6.5e+18, "half": 1.1e+20}, "with_1e20_defects_per_cm3": {"fall_at_300_K_percent": 48, "added_thermal_resistivity_at_300_K_m_K_per_kW": 2.0, "conductivity_at_300_K_with_part_of_the_scattering_W_per_m_K": {"the change of the bonds alone, as if the guest had no mass": 268}, "other_conductivities_W_per_m_K": {"at 200 K": {"pure": 892, "with_defects": 389}, "at 400 K": {"pure": 306, "with_defects": 177}, "at 600 K": {"pure": 182, "with_defects": 120}, "with boundaries that limit free paths to 20 nm, at 300 K": {"pure": 37.5, "with_defects": 26.6}, "with boundaries that limit free paths to 100 nm, at 300 K": {"pure": 113, "with_defects": 58.8}, "with boundaries that limit free paths to 1000 nm, at 300 K": {"pure": 279, "with_defects": 122}}, "below_which_half_of_the_heat_is_carried_by_relaxation_times_at_300_K": {"frequency_THz": {"pure": 5.5}, "free_path_nm": {"pure": 510}}, "mean_scattering_rates_of_phonons_at_300_K_per_ns": {"2 THz": {"by_the_defects": 0.17, "by_their_bonds_alone": 0.11, "in_the_pure_crystal": 2.6}, "3 THz": {"by_the_defects": 1.0, "by_their_bonds_alone": 0.66, "in_the_pure_crystal": 8.7}, "4 THz": {"by_the_defects": 4.0, "by_their_bonds_alone": 2.4, "in_the_pure_crystal": 7.2}, "6 THz": {"by_the_defects": 34, "by_their_bonds_alone": 16, "in_the_pure_crystal": 25}, "8 THz": {"by_the_defects": 140, "by_their_bonds_alone": 92, "in_the_pure_crystal": 32}, "12 THz": {"by_the_defects": 230, "by_their_bonds_alone": 210, "in_the_pure_crystal": 100}}}, "lowest_resonance": {"frequency_THz": 12}, "the_guest's_neighbours": [{"to": "4 C", "distance_Å": 1.95, "stretching_constant_eV_per_Å2": 12.1}, {"to": "6 Si", "distance_Å": 2.35, "stretching_constant_eV_per_Å2": 9.1}], "principal_stiffnesses_against_moving_that_atom_alone_eV_per_Å2": {"Mg": [28.9, 28.9, 28.9]}}}, "agreement": "At 300 K, 1e20 of these defects per cm³ lower the mean conductivity by 47% in r²SCAN, 48% in HSE06 and 48% in PBEsol. So the methods agree closely on the added resistivity, whose largest value is 1.13 times the smallest. The lowest resonance is at 12 THz in r²SCAN and 12 THz in PBEsol, but HSE06 has none in the range that was searched.", "structure": {"host": {"cell_in_Å": {"r²SCAN": {"a": 4.354}, "HSE06": {"a": 4.344}, "PBEsol": {"a": 4.358}}, "sites_in_r²SCAN": [["Si", "4a", 0.0, 0.0, 0.0], ["C", "4c", 0.25, 0.25, 0.25]], "starting_structure": "a measured one from the Crystallography Open Database"}, "the_guest's_place_in_r²SCAN_as_fractions_of_the_cell": [0.0, 0.0, 0.5], "nearby_atoms_in_r²SCAN_in_Å_from_the_guest_with_x_along_a_and_y_in_the_plane_of_a_and_b": [["Mg", 0.0, 0.0, 0.0], ["C", -1.12, 1.12, 1.12], ["C", 1.12, -1.12, 1.12], ["C", -1.12, -1.12, -1.12], ["C", 1.12, 1.12, -1.12], ["Si", 0.0, 0.0, 2.36], ["Si", -2.36, 0.0, 0.0], ["Si", 0.0, 2.36, 0.0], ["Si", 0.0, -2.36, 0.0], ["Si", 2.36, 0.0, 0.0], ["Si", 0.0, 0.0, -2.36]]}, "notes": {"on all the methods": ["These values are for this defect alone, spread at random, with no clusters or precipitates. The higher concentrations may be far more than the crystal can dissolve.", "A charged defect comes with free carriers or with other defects that balance its charge, and their own scattering is left out, as is any heat that carriers conduct. For a shallow dopant, the free carriers can scatter more than the dopant does.", "The charge's pull on the ions is included only within the supercell. In 16 tests in r²SCAN, carrying it on to 11 Å by Coulomb's law typically raised the added resistivity by about 10% (from −4 to +21%), so it's probably a little low here, unless other charges screen that pull. The rates at the lowest frequencies typically rose by half, and at most nearly threefold, while some others fell. In 56 more tests it moved the lowest resonance by over 10% in about a tenth, and at most by a factor of two.", "Spin–orbit coupling is left out.", "In r²SCAN, the added resistivity at 1e20 per cm³ changes by 4.2% without the finest mesh of wavevectors, by relaxation times.", "The pure crystal's own force constants and scattering rates were calculated once beforehand, in 93 core-hours, which the runs below leave out.", "VASP prints its BRMIX warning once in a charged cell's first, rough run, since that starts from neutral atoms' density. That one is harmless."]}, "run_times": ["r²SCAN relaxation in VASP, 2 runs (65 to 217 atoms): 331 to 583 s each on 32 vCPUs (AMD EPYC, Intel Xeon).", "r²SCAN relaxation in VASP (65 atoms): 46 s on 16 vCPUs (AMD EPYC).", "r²SCAN force constants in VASP (65 atoms): 441 s on 16 vCPUs (AMD EPYC).", "the change in the force constants, and the supercell's stability, 4 runs: 1 to 2 s each on 4 vCPUs (AMD EPYC, Intel Xeon).", "r²SCAN force constants in VASP, 3 runs (217 atoms): 733 to 1,148 s each on 32 vCPUs (AMD EPYC, Intel Xeon).", "the T-matrix, and the Boltzmann equation in phono3py, 3 runs: 270 to 302 s each on 16 vCPUs (AMD EPYC, Intel Xeon).", "the scattering's phase shifts, for any resonances, 3 runs: 67 to 68 s each on 16 vCPUs (AMD EPYC, Intel Xeon).", "HSE06 relaxation in VASP (65 atoms): 123 s on 16 vCPUs (AMD EPYC).", "HSE06 force constants in VASP (65 atoms): 771 s on 16 vCPUs (AMD EPYC).", "PBEsol relaxation in VASP (65 atoms): 47 s on 16 vCPUs (Intel Xeon).", "PBEsol force constants in VASP (65 atoms): 291 s on 16 vCPUs (AMD EPYC)."]}